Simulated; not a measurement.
{"formula": "In2AsP", "space_group": "P-4m2", "property": "orbital make-up of the electronic states", "method": {"name": "r²SCAN+rVV10, with Löwdin's projections of the states", "program": "our DFT code", "known_error": "In our tests on 61 crystals, our DFT code and VASP agreed within 0.05 eV on a centre and 1 point on a share nine times in ten, but another choice of orbitals often changes a share by 10 to 60% of itself, and typically moves a centre by 0.1 eV, or by 0.3 for an early metal's d and 0.7 for a metal's p."}, "notes": ["Our DFT code projects the states on free atoms' orbitals, made orthogonal by Löwdin's method, and our own script averages over energy, so counts and shares are approximate.", "A shell's centre is the mean energy of the middle 80% of its filled states, over all its element's atoms, and its marks are the means around their 10% and 90% points. Its count includes its share of the bonds, so a formally empty shell has one too.", "Energies are from the valence-band top, and states are counted down to −17 eV. A shell may have gaps between its marks, so its centre is a mean and needn't be a level. Weight in a distant band can pull a mark far out, and the centre too.", "The shares of the highest filled and the lowest empty state are means over any states that are degenerate with them. Those within 0.3 eV can differ, since a flatter band nearby can outweigh that state.", "The rest of the states lies in shells that aren't named, such as most elements' outer s, or in no orbital, as between the atoms.", "These states are calculated without spin–orbit coupling, which would split In 5p."], "caution": "Some of these results are doubtful; see the notes after them.", "values": {"filled_shells": {"In 5s": {"electrons_per_atom": 1.0, "centre_eV": -5.97, "lower_mark_eV": -10.9, "upper_mark_eV": -3.2}, "In 5p": {"electrons_per_atom": 1.7, "centre_eV": null, "lower_mark_eV": null, "upper_mark_eV": -1.2}, "As 4s": {"electrons_per_atom": 1.5, "centre_eV": -10.56, "lower_mark_eV": -12.4, "upper_mark_eV": -7.0}, "As 4p": {"electrons_per_atom": 3.8, "centre_eV": -2.46, "lower_mark_eV": -5.5, "upper_mark_eV": -0.8}, "P 3p": {"electrons_per_atom": 3.8, "centre_eV": -2.72, "lower_mark_eV": -5.6, "upper_mark_eV": -1.0}}, "shares_within_0.3_eV_of_the_valence_band_top_percent": {"As 4p": 47, "P 3p": 39, "In 5p": 11, "the rest": 3}, "shares_within_0.3_eV_of_the_conduction_band_bottom_percent": {"In 5s": 53, "As 4s": 14, "P 3p": 5, "As 4p": 4, "In 5p": 3, "the rest": 21}, "shares_of_the_highest_filled_state_percent": {"As 4p": 52, "P 3p": 38, "In 5p": 7, "the rest": 3}, "shares_of_the_lowest_empty_state_percent": {"In 5s": 60, "As 4s": 16, "the rest": 23}}, "structure": {"cell": {"a": 4.231, "c": 5.98}, "sites": [["In", "2g", 0, 0.5, 0.2578], ["As", "1a", 0, 0, 0], ["P", "1c", 0.5, 0.5, 0.5]], "relaxed_in": "r²SCAN+rVV10", "starting_structure": "a calculated one from the Materials Project"}, "ground_state": {"method": "r²SCAN+rVV10", "program": "our DFT code", "energy_above_hull_meV_per_atom": 5, "magnetic_order": "none"}, "notes_on_the_results": {"notes": ["Part of In 5p lies far down, among the s bands, which pull its lower mark down to −10.6 eV, and can pull its centre too, which comes out at −4.21 eV, so neither is given as a value.", "At the conduction-band bottom the band is so light that few k-points lie near it, so the shares within 0.3 eV of it may be off by 10 points.", "The remaining notes are on the crystal's structure and ground state.", "At its size, the gap in r²SCAN+rVV10 is typically 20 to 40% too narrow, by our tests, and can be under half the real one."]}, "run_times": {"this_property": ["Our DFT code, r²SCAN+rVV10 single point with density of states (4 atoms, 245 k-points, 1,690-point k-mesh for the density of states): 18 s on 4 vCPUs (AMD EPYC)."]}}